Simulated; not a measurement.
{"formula": "Mn5OF11", "space_group": "P1", "property": "refractive index and optical absorption", "method": {"name": "r²SCAN+U by independent particles, moved to HSE06's gap, without excitons, local fields, phonons or spin–orbit coupling", "program": "dft", "known_error": "We have no test on magnets, and in our tests on 54 other crystals with direct gaps over 1.2 eV, it missed the refractive index measured below the gap by 3% on average."}, "notes": ["HSE06 can hold up moments and open a false gap in a compound that is really a metal, as many with one d electron or a mixed valence are.", "The onsets share the error of HSE06's gap. In our tests on 44 magnetic insulators of 3d metals, HSE06 missed the measured gap, mostly an edge of absorption, by 0.7 eV on average, and was usually too wide.", "Coordinates of k are in the reciprocal axes of the conventional cell.", "The remaining notes are on the crystal's structure and ground state.", "In our tests on five chlorides and bromides, the gap in r²SCAN with a U was up to 1.5 eV too narrow. We have tested no fluoride, whose gap may be several eV too narrow.", "r²SCAN+U can choose the wrong magnetic order, or give one to a crystal that really has none."], "caution": "Some of these results are doubtful; see the notes after them.", "structure": {"cell": {"a": 5.164, "b": 5.654, "c": 9.127, "alpha": 73.03, "beta": 89.53, "gamma": 64.33}, "sites": [["Mn", "1a", 0, 0, 0], ["Mn", "1a", -0.0021, 0.9557, 0.3659], ["Mn", "1a", 0.2903, 0.4325, 0.0861], ["Mn", "1a", 0.5174, 0.9143, 0.8202], ["Mn", "1a", 0.7289, 0.4563, 0.5807], ["O", "1a", 0.3752, 0.7366, 0.0128], ["F", "1a", -0.0192, 0.7602, 0.1903], ["F", "1a", 0.0573, 0.1987, 0.8057], ["F", "1a", 0.1046, 0.1922, 0.1423], ["F", "1a", 0.4184, 0.7095, 0.3999], ["F", "1a", 0.5067, 0.662, 0.7049], ["F", "1a", 0.5837, 0.1876, 0.9572], ["F", "1a", 0.5857, 0.1923, 0.6507], ["F", "1a", 0.5841, 0.2267, 0.2551], ["F", "1a", 0.9129, 0.684, 0.5366], ["F", "1a", 0.9516, 0.6728, 0.9218], ["F", "1a", 0.9838, 0.2261, 0.479]], "relaxed_in": "r²SCAN+U (U = 1.7 eV on Mn)", "starting_structure": "a calculated one from the Materials Project"}, "values": {"refractive_index_at_long_wavelengths": 1.92, "electronic_permittivity": 3.7, "refractive_index_at_589_nm": 2.0, "refractive_index_at_589_nm_by_polarisation": {"at 51° from c": 1.47, "at 17° from b": 2.18, "at 39° from a": 2.56}, "birefringence_at_long_wavelengths": 0.348, "birefringence_at_589_nm": 1.086, "abbe_number": null, "onset_of_direct_absorption_at_1_per_μm_eV": 1.61, "onset_above_band_gap_eV": 0.15, "onset_of_direct_absorption_at_10_per_μm_eV": 1.77, "direct_absorption_at_589_nm_per_μm": 26, "efficiency_of_an_ideal_solar_cell_0.5_μm_thick_by_direct_absorption_percent": 26.7}, "ground_state": {"method": "r²SCAN+U", "program": "dft", "energy_above_hull_meV_per_atom": 63, "magnetic_order": "ferromagnetic", "kind_of_order_is_decided_in_this_method": false}, "notes_on_the_results": {"notes": ["Every transition is moved up by 0.98 eV, which makes the least direct gap 1.61 eV, as in HSE06. The band gap in HSE06 is 1.46 eV, and without phonons nothing is absorbed between the two.", "The transition across r²SCAN+U's least direct gap, at a point near k = (0.38, 0.32, 0.54), is weak: its Kane energy 2|p|²/m is 0.08 eV, as a mean over polarisations. No transition at that point up to 3.0 eV higher has a mean Kane energy of 1 eV.", "Some polarisation reaches 1 per μm at 1.61 eV, and at 1.78 eV all of them do, a spread of 0.17 eV. The first polarisation lies at 58° from a and the last at 37° from b, 89° apart.", "Up to 9 eV, the mean ε₂, smoothed by 0.1 eV, has peaks of 4.2 at 2.1 eV, 1.1 at 6.4 eV and 1.9 at 8.4 eV.", "Light of 589 nm lies above the direct gap, so the index there is the real part of a complex one, which we haven't tested and which can change fast with the wavelength. The mean index doesn't rise from 656 nm to 486, where it is 2.47 and 1.41, so it has no Abbe number.", "Sunlight (AM1.5G) offers 30.5 mA/cm² above the band gap of 1.46 eV, of which a film 500 nm thick on a mirror, with no reflection at its front, absorbs 25.0 by direct transitions. With only the radiative loss of a perfect absorber with that gap, a film's efficiency would be 26.7%. That is as uncertain as the absorption near the edge.", "The shift exceeds the gap that it corrects, so the strength of the absorption near the edge is uncertain. Where that absorption is strong, the index is uncertain too, even at long wavelengths. In a magnet one shift for all transitions is crude, and those within an ion's own shell, which colour many such crystals, are missing.", "The remaining notes are on the crystal's structure and ground state.", "Learned potentials relaxed some other structures of this formula and put them higher, and DFT didn't calculate them, so one may still be lower.", "The magnetic order is undecided, since the lowest states are too close to rank with confidence."]}, "run_times": {"this_property": ["HSE06 single point with band energies (17 atoms, 32 k-points, bands at 1 k-point, spin-polarised): 57 s on 16 vCPUs (AMD EPYC).", "r²SCAN+U single point with independent-particle optics (17 atoms, 168 k-points, 84-point k-mesh for the optics, 165 bands, k·p interpolation between the k-points, spin-polarised): 1.9 min on 16 vCPUs (AMD EPYC).", "r²SCAN+U single point with independent-particle optics (17 atoms, 168 k-points, 1 k-point for the optics, 48 empty bands, spin-polarised): 1.9 min on 16 vCPUs (AMD EPYC).", "Together these used 75 vCPU-minutes."]}}